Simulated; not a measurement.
{"formula": "TiPd4", "space_group": "I4/m", "property": "Bader charges", "method": {"name": "r²SCAN, with Bader's analysis of the density", "program": "our DFT code", "known_error": "In our tests on over 100 crystals, our DFT code's and VASP's mean charges of an element differed by 0.01 e in the median, and by about 0.3 e at most, in perchlorates, where our DFT code's match a calculation with all the electrons."}, "notes": ["A Bader charge is not an oxidation state: in a salt it's usually smaller, and in an alloy it also counts how the atoms share the space.", "Our own script averages the atoms' charges, and gives any maximum of the density on a bond between two like atoms of a non-metal or metalloid to those atoms.", "Electrons between the atoms, as in an electride, count as an atom's unless the density has a maximum there."], "values": {"mean_charges_e": {"Ti": 1.58, "Pd": -0.4}, "mean_basin_volumes_Å3": {"Ti": 9.7, "Pd": 16.2}}, "structure": {"cell": {"a": 6.222, "c": 3.85}, "sites": [["Ti", "2a", 0, 0, 0], ["Pd", "8h", 0.2032, 0.401, 0]], "relaxed_in": "r²SCAN", "starting_structure": "a calculated one from the Alexandria database"}, "ground_state": {"method": "r²SCAN", "program": "our DFT code", "energy_above_hull_meV_per_atom": 76, "magnetic_order": "none"}, "run_times": {"this_property": ["Our DFT code, r²SCAN single point with Bader charges (5 atoms, 1,215 k-points): 18 s on 4 vCPUs (AMD EPYC)."]}}